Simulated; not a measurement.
{"formula": "PbCu(CO3)2", "space_group": "P-1", "property": "refractive index and optical absorption", "method": {"name": "r²SCAN by independent particles, moved to HSE06's gap, without excitons, local fields, phonons or spin–orbit coupling", "program": "dft", "known_error": "We have no test on magnets, and in our tests on 54 other crystals with direct gaps over 1.2 eV, it missed the refractive index measured below the gap by 3% on average."}, "notes": ["The onsets share the error of HSE06's gap. In our tests on nine magnetic oxides of copper, HSE06's gap was always wider than the measured one, by 1.4 eV on average.", "The remaining notes are on the crystal's structure and ground state.", "r²SCAN binds monovalent Cu in oxides too weakly against divalent Cu and the metal, by about 0.1 eV for each Cu atom in our test against measurement. So it makes Cu₂O unstable against CuO and Cu, though the real one is stable.", "r²SCAN can choose the wrong magnetic order, or give one to a crystal that really has none."], "caution": "The crystal's structure or ground state is in some doubt; see the notes after the results.", "structure": {"cell": {"a": 4.689, "b": 5.107, "c": 6.097, "alpha": 69.71, "beta": 70.62, "gamma": 62.79}, "sites": [["Pb", "1a", 0, 0, 0], ["Cu", "1h", 0.5, 0.5, 0.5], ["C", "2i", 0.2015, 0.2835, 0.2801], ["O", "2i", 0.0946, 0.6642, 0.7276], ["O", "2i", 0.2524, 0.5042, 0.2965], ["O", "2i", 0.4279, 0.03, 0.2558]], "relaxed_in": "r²SCAN", "starting_structure": "a calculated one from the Alexandria database"}, "values": {"refractive_index_at_long_wavelengths": 1.87, "electronic_permittivity": 3.51, "refractive_index_at_589_nm": 1.92, "refractive_index_at_589_nm_by_polarisation": {"at 42° from c": 1.74, "at 23° from b": 1.97, "nearly perpendicular to the bc plane": 2.03}, "birefringence_at_long_wavelengths": 0.254, "birefringence_at_589_nm": 0.284, "abbe_number": 25, "onset_of_direct_absorption_at_1_per_μm_eV": 3.58, "onset_above_band_gap_eV": 0.09, "onset_of_direct_absorption_at_10_per_μm_eV": 4.08, "direct_absorption_at_589_nm_per_μm": 0, "efficiency_of_an_ideal_solar_cell_0.5_μm_thick_by_direct_absorption_percent": 1.0}, "ground_state": {"method": "r²SCAN", "program": "dft", "energy_above_hull_meV_per_atom": 13, "magnetic_order": "antiferromagnetic"}, "notes_on_the_results": {"notes": ["Every transition is moved up by 2.01 eV, which makes the least direct gap 3.50 eV, as in HSE06. That is also its band gap.", "The transition across r²SCAN's least direct gap is forbidden or nearly so: its Kane energy 2|p|²/m is under 0.01 eV. No transition at that point up to 3.0 eV higher has a mean Kane energy of 1 eV.", "Some polarisation reaches 1 per μm at 3.55 eV, and at 3.66 eV all of them do, a spread of 0.10 eV. The first polarisation lies at 44° from a and the last at 54° from c, 63° apart.", "Up to 10 eV, the mean ε₂, smoothed by 0.1 eV, has peaks of 1.6 at 4.3 eV, 0.83 at 5.6 eV and 4.8 at 8.8 eV.", "The shift exceeds the gap that it corrects, so the strength of the absorption near the edge is uncertain. Where that absorption is strong, the index is uncertain too, even at long wavelengths. In a magnet one shift for all transitions is crude, and those within an ion's own shell, which colour many such crystals, are missing. Local fields, which are strong in a molecule or a molecular ion, would lower the index most along its bonds, and can halve the birefringence, though they hardly changed a carbonate's. If p, d or f levels of Pb form a band edge, spin–orbit coupling mixes them, which can brighten a weak or forbidden transition, though not one that parity forbids, and can shrink the spread between polarisations.", "The remaining notes are on the crystal's structure and ground state.", "The crystal's relaxation began in space group R-3 with 10 atoms in the primitive cell, and didn't keep that symmetry.", "Without a U, the gap in r²SCAN of a compound with moments on an open d shell can be several times too narrow."]}, "run_times": {"this_property": ["HSE06 single point with band energies (20 atoms, 32 k-points, bands at 6 k-points, spin-polarised): 99 s on 16 vCPUs (Intel Xeon).", "r²SCAN single point with independent-particle optics (20 atoms, 192 k-points, 132 bands, k·p interpolation between the k-points, spin-polarised): 2.0 min on 16 vCPUs (Intel Xeon).", "r²SCAN single point with independent-particle optics (20 atoms, 192 k-points, 1 k-point for the optics, 26 empty bands, spin-polarised): 18 s on 16 vCPUs (AMD EPYC).", "Together these used 63 vCPU-minutes."]}}